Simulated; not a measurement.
{"property": "binding of a point defect to a dislocation", "host": "GaSb", "host_structure": "zinc-blende", "dislocation": "90° Shockley partial", "burgers_vector": "1/6⟨112⟩, 2.50 Å long", "line": "⟨110⟩", "glide_plane": "{111}", "core": "Sb core", "form": "glide set, with the double-period reconstruction", "defect": "C in place of Ga", "series": ["Substitutes for Ga, and its vacancy, at the 90° Shockley partial (Sb core; double period) in GaSb, by defect", "C in place of Ga at the dislocations of GaSb, by dislocation"], "definition": "The defect's energy in the perfect crystal less that at its best place found at the core, each over the same cell without it, so that a positive value means attraction. The defect is defined by the atoms added and removed, and may take any shape. The main value has the Fermi level at the middle of each method's own gap, and on each side the charge that HSE06 makes stable there, among those found. The cores' own bands keep their filling. The guest has left its site and is bonded to Ga, as when it changes places with a neighbour, both at the core and in the perfect crystal. No start had the guest and that neighbour far apart, which may be lower still.", "cell": "A periodic cell of 576 atoms, 17.3 Å long along the line, has two straight dislocations of opposite sign, joined by a ribbon of intrinsic stacking fault. Each lies 21 Å from the nearest other, and the cell was strained to cancel its mean stress, except along the line. The two cores are chemically unlike, and can carry opposite charges, which shifts each one's electrostatic potential. One dislocation takes the defect.", "method": "Plane-wave PAW DFT in our DFT code, at 0 K, with no vibrations or spin–orbit coupling. Every run has a cutoff of 330 eV (the middle of its fade, and below the program's default for many elements), with our DFT code's larger frozen core for Sb, and Gaussian smearing of 0.01 eV. r²SCAN relaxed the structures, at its own lattice. The values in HSE06 and a dielectric-dependent r²SCAN hybrid (6.4% exact exchange, which is 1/ε∞ in r²SCAN) are single points on those. Each supercell's energy follows our DFT code's search for lower electronic states, magnetic ones included. The reference is a perfect supercell of 576 atoms with the same length along the line. Forces are under 0.02 eV/Å, at the k-point (¼, ¼, ¼). Charged cells have Kumagai and Oba's correction, with r²SCAN's static permittivity (a mean of 16.8), and the two cells are aligned by the potential at the atoms farthest from the cores. A charge counts only where our own test finds its carriers bound to the defect, and not spread through the cell or along a core. A carrier that only a hybrid's own relaxation would trap is missed.", "search": "At the core the learned potential PET-MAD made 65 relaxations, from unlike sites and from random leaps. At each charge of the main search another learned potential relaxed 45 starts. DFT relaxed 74 structures: the lowest of those and some sites picked for their strain or bonding, and at other charges its own lowest and some with a bond opened, and some in or beside the form in which the clean core traps a pair of carriers, and some in which the guest had changed places with a neighbour, on selected bonds only. The perfect crystal was searched likewise, with 16 in DFT, some from such a change of places.", "known_errors": "This kind of calculation missed its small check against measurements. In Si, r²SCAN binds neutral O 44% and neutral B 90% more strongly than measured, and neutral Au 53% more weakly, though measurements average over sites. A weaker check of sites, mostly against images of nitride alloys, passed with 9 of 10: in eight cases in GaN, AlN and diamond (four from one experiment) r²SCAN puts the solute on the observed side of the core, as its size alone would, and in GaN it picks the dislocation that gathers more Al, but not the one that gathers more Mg. Binding energies in other hosts, and the charge levels, are unchecked. In 15 repeats, a cell with 1.8 times the atoms changed r²SCAN's binding by 0.025 eV (3%) on average, and by up to 0.08 eV (20%) for a charged dopant in GaAs. In 5, a longer line changed it by 0.016 eV (1%) on average. In 29 random cases, two searches from different seeds, one twice as wide and neither with exchanges of atoms, gave main values within 0.05 eV in 25. For a vacancy and an interstitial in SiC they differed by 0.6 and 0.7 eV (19 and 66%). In 6 cases the energy at some charge differed by over 0.1 eV, so the other charges and the levels are less sure. On 67 bindings in 14 semiconductors, r²SCAN in VASP differed by 0.024 eV (2%) on average, and at most by 0.18 eV (43%), for Cu in InP. That leaves out five in which VASP ended in another spin state, and those in which it gave no value. In 58 tests of r²SCAN, PBEsol and RPBE on small cells, these settings gave forces within 0.5% of those at 600 eV with the default cores.", "doubts": ["A charged defect's binding here includes the electrostatic potential of a charged line, which depends on the distance to the other core, and in a real crystal on its screening.", "Some of these results are doubtful; see the notes after them."], "charge": {"at_the_core": -1, "in_the_perfect_crystal": 1}, "binding_energy_eV": {"r²SCAN": 1.47, "HSE06": 1.54, "dielectric-dependent r²SCAN hybrid": 1.54}, "agreement": "All find attraction. They span 0.07 eV, or 5% of their mean size.", "by_charge": {"+1": {"r²SCAN at the core": "3 Ga + 1 Sb at 2.04–2.23 Å, 0.0 μB, and metastable, as freeing carriers to a band gains 0.40 eV", "r²SCAN in the perfect crystal": "3 Ga + 1 Sb at 2.11–2.25 Å, 0.0 μB"}, "0": {"r²SCAN at the core": "3 Ga + 1 Sb at 2.03–2.27 Å, 1.0 μB, and metastable, as freeing carriers to a band gains 0.41 eV", "r²SCAN in the perfect crystal": "3 Ga + 1 Sb at 2.06–2.35 Å, 1.0 μB"}, "−1": {"r²SCAN at the core": "3 Ga + 1 Sb at 2.00–2.25 Å, 0.0 μB", "r²SCAN in the perfect crystal": "3 Ga + 1 Sb at 2.03–2.33 Å, 0.0 μB", "binding_eV": {"r²SCAN": 1.66, "HSE06": 1.82}}, "−2": {"r²SCAN at the core": "3 Ga + 1 Sb at 2.03–2.25 Å, 1.0 μB, but not stable while the clean core is neutral, so the core itself may hold these carriers", "r²SCAN in the perfect crystal": "leaves electrons in a band"}, "−3": {"r²SCAN at the core": "3 Ga + 1 Sb at 2.01–2.24 Å, 0.0 μB, but not stable while the clean core is neutral, so the core itself may hold these carriers", "r²SCAN in the perfect crystal": "leaves electrons in a band"}}, "charge_levels": {"about": "Transitions between the charges that count, in eV above the perfect crystal's valence edge, so with no shallow, hydrogen-like ones. HSE06 has only the charges that r²SCAN makes stable, or nearly so, in or near its gap, at the core or in the crystal. The core's are given only within the window in which the clean core stays neutral, as judged by the clean array's bands and by opening a bond to trap two carriers. Here it's narrowed by a deeper trap, which separate runs found by relaxing a guest's charged form without the guest.", "r²SCAN": {"crystal's_gap": 0.42, "in_the_perfect_crystal": {"+1/0": 0.16}, "window": [0.07, 0.2], "at_the_core": "none found", "binding_eV_with_the_Fermi_level_at_the_window's_ends": [1.2, 1.42]}, "HSE06": {"crystal's_gap": 0.78, "in_the_perfect_crystal": {"+1/0": 0.4, "0/−1": 0.66}, "window": [0.1, 0.42], "at_the_core": "none found", "binding_eV_with_the_Fermi_level_at_the_window's_ends": [0.97, 1.58]}}, "by_place": {"about": "r²SCAN's binding at each unlike place that it relaxed, with the charge +1 there and in the perfect crystal. It leaves out 5 where the defect didn't hold that charge or the other dislocation changed, which may be lower. In the crystal the guest has changed places with a neighbour, so a place where it has kept its site is omitted, unless that is the best. Where the guest has left its site, x and y are its own, and the volume is that site's.", "columns": ["x from the core's middle (Å)", "y", "the clean site's volume (% over the crystal's)", "nearest atoms", "binding (eV)"], "rows": [[-2.2, -4.4, -1.6, "3 Ga + 1 Sb at 2.04–2.23 Å", 0.66], [-2.2, -4.4, -3.4, "3 Ga + 1 Sb at 2.04–2.21 Å", 0.64], [-2.2, -4.4, -1.0, "3 Ga + 1 Sb at 2.07–2.19 Å", 0.61]]}, "structures_in_r²SCAN": {"about": "Of the main states. Atoms are given in Å from the guest, with z along the line, and at the core y normal to {111}. The crystal's nearest neighbours are 2.66 Å apart. A Löwdin charge depends on its basis, and suits only a comparison of the two places.", "clean_core": {"period_ang": 8.67, "in_8.67_ang_of_line": {"rings_of_3_4_5_or_7_atoms": {"5": 4, "7": 8}, "atoms_without_their_four_usual_neighbours": {"Sb bonded to 3 Ga and 1 Sb": 4}}, "shortest_and_longest_bonds_ang": {"Ga–Sb": [2.6, 2.78], "Sb–Sb": [2.91, 2.91]}, "least_and_greatest_bond_angle_deg": [95, 134]}, "at_the_core": {"ang_from_the_core's_middle": 4.9, "side": "the extra half-plane's (compressed)", "clean_site's_Voronoi_volume_percent_over_the_crystal's": -1.0, "clean_site's_neighbours": {"Sb": 4}, "electron's_potential_energy_at_the_clean_site_over_the_far_atoms'_eV": -0.16, "nearest_atoms": "3 Ga + 1 Sb at 2.00–2.25 Å", "ang_off_its_site": 3.07, "host_atoms_that_moved_over_0.3_bonds": 1, "Lowdin_charge_e": -0.77, "moment_added_to_the_cell_muB": 0.0, "charge_correction_eV": 0.03, "shape": "The guest has left its site and is bonded to Ga, as when it changes places with a neighbour. The clean site is the one that it has left.", "atoms": ["C 0.00 0.00 0.00", "Ga -0.06 -1.99 0.05", "Ga 1.88 0.79 0.01", "Ga -0.98 0.85 -1.57", "Sb -0.93 1.09 1.73", "Sb -0.78 3.58 -1.22", "Sb 1.10 -3.22 -2.02", "Sb 1.07 -3.15 2.20", "Sb 1.86 3.54 -0.11", "Sb -2.48 -3.15 0.06", "Sb 3.43 0.26 -2.09", "Sb 3.37 0.30 2.19", "Sb -0.16 0.21 -4.06", "Sb -3.60 0.33 -2.00", "Sb -3.66 0.26 2.20", "Sb -0.17 0.22 4.44", "Ga 3.57 -2.37 -2.13"]}, "in_the_perfect_crystal": {"nearest_atoms": "3 Ga + 1 Sb at 2.11–2.25 Å", "ang_off_its_site": 2.74, "host_atoms_that_moved_over_0.3_bonds": 1, "Lowdin_charge_e": -0.69, "moment_added_to_the_cell_muB": 0.0, "charge_correction_eV": 0.04, "shape": "The guest has left its site and is bonded to Ga, as when it changes places with a neighbour.", "atoms": ["C 0.00 0.00 0.00", "Ga 2.00 0.66 0.00", "Ga -1.00 0.66 1.74", "Ga -1.00 0.66 -1.74", "Sb 0.00 -2.25 0.00", "Sb -1.21 3.35 2.10", "Sb -1.21 3.35 -2.10", "Sb 2.42 3.35 0.00", "Sb 3.63 -0.05 -2.09", "Sb 3.63 -0.05 2.09", "Sb -3.62 -0.05 2.10", "Sb -3.62 -0.05 -2.10", "Sb -0.01 -0.05 4.20", "Sb -0.01 -0.05 -4.21", "Sb 1.29 -3.57 2.24", "Sb 1.30 -3.58 -2.24", "Sb -2.59 -3.58 0.00"]}}, "notes_on_the_results": {"doubts": ["In r²SCAN the clean cell would itself take up charge at that Fermi level, so the neutral line isn't the true reference there.", "Our DFT code warned of gap_may_close in HSE06 and the dielectric-dependent r²SCAN hybrid."]}, "run_times": ["r²SCAN relaxation of the host alone in the dipole's cell, with a search for lower electronic states, in our DFT code (576 atoms): 64 s on one H100.", "a search of a defect's sites and shapes, with the learned potential PET-MAD, 2 runs (576 atoms): 145 to 167 s each on 16 vCPUs (Intel Xeon).", "r²SCAN relaxation of the defect in the dipole's cell, with a search for lower electronic states, in our DFT code, 74 runs (576 atoms): 63 to 274 s each on one H100.", "relaxations with a learned potential, and not DFT, 10 runs (576 atoms): 2 to 16 s each on one shared H100.", "r²SCAN relaxation of the host after the guest has left, in the dipole's cell, with a search for lower electronic states, in our DFT code, 7 runs (576 atoms): 65 to 80 s each on one H100.", "HSE06 single point of the defect in the dipole's cell, with a search for lower electronic states, in our DFT code, 4 runs (576 atoms): 134 to 158 s each on one H100.", "HSE06 single point of the host alone in the dipole's cell, with a search for lower electronic states, in our DFT code (576 atoms): 132 s on one H100.", "r²SCAN relaxation of carriers that the clean core traps, in the dipole's cell, with a search for lower electronic states, in our DFT code, 2 runs (576 atoms): 67 to 74 s each on one H100.", "HSE06 single point of carriers that the clean core traps, in the dipole's cell, with a search for lower electronic states, in our DFT code (576 atoms): 142 s on one H100.", "dielectric-dependent r²SCAN hybrid single point of the defect in the dipole's cell, with a search for lower electronic states, in our DFT code (576 atoms): 176 s on one H100.", "dielectric-dependent r²SCAN hybrid single point of the host alone in the dipole's cell, with a search for lower electronic states, in our DFT code (576 atoms): 180 s on one H100.", "r²SCAN relaxation of the host alone in the perfect supercell, with a search for lower electronic states, in our DFT code (576 atoms): 57 s on one H100.", "r²SCAN relaxation of the defect in the perfect supercell, with a search for lower electronic states, in our DFT code, 16 runs (576 atoms): 60 to 159 s each on one H100.", "HSE06 single point of the defect in the perfect supercell, with a search for lower electronic states, in our DFT code, 3 runs (576 atoms): 151 to 162 s each on one H100.", "HSE06 single point of the host alone in the perfect supercell, with a search for lower electronic states, in our DFT code (576 atoms): 136 s on one H100.", "dielectric-dependent r²SCAN hybrid single point of the defect in the perfect supercell, with a search for lower electronic states, in our DFT code (576 atoms): 177 s on one H100.", "dielectric-dependent r²SCAN hybrid single point of the host alone in the perfect supercell, with a search for lower electronic states, in our DFT code (576 atoms): 161 s on one H100."]}